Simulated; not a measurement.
{"formula": "MnP4O12", "space_group": "Pbcn", "property": "magnetic ground state among collinear orders", "method": {"name": "r²SCAN+U (U = 1.7 eV on Mn)", "program": "dft", "known_error": "On oxides and halides with a U in our tests, it told rightly whether a magnet has a net moment or is an antiferromagnet in 158 of 184, missed measured ordered moments by 0.3 μB on average, and gave an order to 10 of 11 that really have none. Its competing phases and elements may have used any of our builds. Put on one zero, their energies agreed within 0.13 meV per atom in nine of ten, but about one magnetic run in fifty ended in another state."}, "notes": ["The moments are spins alone, and a site's is that within a sphere whose radius is about 0.4 of its atom's shortest bond.", "In our tests on oxides, the gap in r²SCAN with a U missed measured ones by 0.5 eV on average, and was about as often too wide as too narrow."], "caution": "Some of these results are doubtful; see the notes after them.", "values": {"magnetic_order": "ferromagnetic", "kind_of_order_is_decided_in_this_method": false, "net_moment_μB_per_formula_unit": 3.0, "magnetisation_T": 0.15, "site_moments_μB": {"Mn": 2.57}, "list_of_orders": [{"order": "spins opposed in none of the Mn–Mn pairs at 4.95 Å, all at 7.33 Å and half at 7.53 Å", "energy_meV_per_magnetic_atom": 0.0}, {"order": "spins opposed in none of the Mn–Mn pairs at 4.95 Å, none at 7.33 Å and all at 7.53 Å", "energy_meV_per_magnetic_atom": 0.0}, {"order": "spins opposed in none of the Mn–Mn pairs at 4.95 Å, none at 7.33 Å and half at 7.53 Å", "energy_meV_per_magnetic_atom": 0.0}, {"order": "parallel spins", "energy_meV_per_magnetic_atom": 0}, {"order": "spins opposed in all of the Mn–Mn pairs at 4.95 Å, all at 7.33 Å and none at 7.53 Å", "energy_meV_per_magnetic_atom": 1.1}]}, "structure": {"cell": {"a": 12.614, "b": 8.231, "c": 8.729}, "sites": [["Mn", "4c", 0, 0.1421, 0.25], ["P", "8d", 0.1461, 0.3143, 0.0031], ["P", "8d", 0.1493, 0.0415, 0.5162], ["O", "8d", 0.0622, 0.2991, 0.1271], ["O", "8d", 0.0625, 0.0291, 0.6348], ["O", "8d", 0.1257, 0.4091, 0.8663], ["O", "8d", 0.1211, 0.1442, 0.3788], ["O", "8d", 0.1846, 0.1316, 0.9623], ["O", "8d", 0.2485, 0.1219, 0.5933]], "relaxed_in": "r²SCAN+U (U = 1.7 eV on Mn)", "starting_structure": "a calculated one from the Materials Project"}, "ground_state": {"method": "r²SCAN+U", "program": "dft", "energy_above_hull_meV_per_atom": 32}, "notes_on_the_results": {"notes": ["By their coarse meshes of k-points, the list's energies can be several meV off.", "The magnetic order is undecided, since the lowest states are too close to rank with confidence. One of them has opposed spins and no net moment, and the values are for another.", "This is the lowest state found from 12 collinear starts. The list's distances and energies, per Mn, are from rougher runs with fewer k-points, on the structure relaxed from parallel spins. The gap depends on the order: in r²SCAN+U and on the same k-points, another state, with opposed spins and no net moment, has a gap that is 0.06 eV wider. The list leaves out further states, from +0.5 up."]}}